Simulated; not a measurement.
{"material": "amorphous Hf₅₉Zr₃₅Ba₆ oxide", "nominal_atomic_percent": {"Ba": 2.04, "Hf": 20.07, "O": 65.99, "Zr": 11.9}, "how_its_cells_were_made": "The learned potential PET-MAD-S 1.6 cooled 6 melts of about 100 atoms (starting temperature 4200 to 4500 K) at 92 to 290 K/ps, with its pressure corrected to DFT's, to 45% of their starting temperature, and then to 300 K in a few ps. VASP, in r²SCAN+rVV10 without spin, then relaxed each glass's atoms and volume at 0 K. Springs kept the hot anions from pairing. So fast a quench leaves more disorder than a real glass has, and the composition may really crystallise or unmix.", "cell": "Number 4 of 6. One cell's values scatter about the glass's.", "atoms_in_the_cell": {"Ba": 2, "Hf": 20, "O": 66, "Zr": 12}, "structure": {"method": "A learned potential's quench, last relaxed in r²SCAN+rVV10 by our DFT code.", "cubic_cell_side_angstrom": 10.888, "positions_angstrom": {"Ba": [[6.42, 3.94, 4.49], [6.08, 6.76, 0.64]], "Hf": [[4.34, 1.92, 7.71], [3.9, 8.78, 2.74], [1.62, 6.12, 7.75], [10.22, 7.91, 9.55], [4.43, 3.43, 10.34], [1.54, 1.34, 10.34], [1.15, 8.87, 4.8], [10.81, 4.33, 4.39], [2.87, 4.13, 2.16], [8.82, 4.68, 1.96], [3.24, 5.92, 4.93], [9.79, 9.52, 1.38], [0.04, 4.44, 10.17], [2.59, 9.3, 10.84], [8.98, 7.28, 3.8], [3.86, 0.96, 1.87], [9.6, 0.68, 8.75], [9.55, 1.76, 1.31], [7.53, 10.77, 3.28], [5.96, 8.2, 5.47]], "O": [[7.62, 6.06, 2.69], [10.44, 0.2, 0.0], [9.44, 4.17, 8.62], [10.29, 5.94, 2.87], [1.0, 2.56, 4.84], [0.16, 2.7, 0.31], [4.48, 3.9, 8.26], [8.02, 1.41, 7.65], [9.66, 0.54, 2.95], [1.9, 10.42, 9.27], [0.34, 1.83, 8.62], [9.23, 7.14, 7.88], [7.15, 4.59, 7.26], [1.48, 4.18, 8.69], [6.47, 10.18, 10.19], [2.58, 4.71, 6.28], [0.98, 8.18, 8.17], [0.18, 5.13, 6.47], [6.07, 10.1, 4.71], [9.29, 5.19, 0.19], [4.28, 9.82, 1.08], [8.48, 1.86, 10.18], [10.83, 8.46, 2.89], [5.92, 2.05, 9.35], [5.23, 7.72, 3.65], [1.67, 5.17, 3.62], [2.18, 7.43, 6.11], [0.66, 8.42, 0.36], [2.34, 7.71, 3.63], [9.91, 2.94, 6.06], [4.2, 4.88, 3.51], [8.99, 5.2, 4.87], [0.69, 10.85, 4.41], [3.28, 2.24, 3.34], [6.22, 7.21, 8.9], [5.12, 0.08, 7.64], [0.45, 6.26, 9.5], [9.37, 9.58, 8.74], [2.12, 0.11, 0.98], [2.73, 2.59, 0.83], [1.3, 5.15, 0.99], [5.5, 2.13, 6.07], [7.84, 7.47, 5.49], [7.89, 2.91, 1.58], [8.24, 8.88, 2.81], [10.36, 8.0, 5.38], [5.13, 6.14, 5.89], [7.75, 1.55, 4.57], [3.24, 1.92, 9.43], [8.6, 10.27, 5.15], [3.42, 6.49, 8.41], [2.99, 7.64, 1.25], [3.29, 10.51, 3.5], [10.09, 3.26, 2.86], [8.98, 8.18, 0.23], [8.2, 0.05, 1.22], [7.13, 9.4, 7.07], [4.63, 8.51, 6.9], [2.59, 1.82, 6.7], [5.9, 0.46, 2.28], [4.1, 4.89, 0.77], [6.28, 4.58, 9.94], [3.93, 8.89, 9.41], [5.16, 2.2, 0.86], [2.39, 10.07, 6.0], [10.26, 0.03, 6.82]], "Zr": [[5.8, 9.19, 8.65], [6.68, 1.0, 0.23], [2.38, 1.02, 4.8], [6.75, 0.55, 6.23], [2.74, 9.04, 7.66], [1.15, 6.93, 1.94], [7.49, 3.33, 8.9], [9.03, 5.38, 6.93], [0.96, 3.09, 7.05], [5.23, 5.75, 7.92], [9.87, 1.09, 5.04], [9.13, 9.03, 6.72]]}}, "density": {"method": "The volume that VASP's r²SCAN+rVV10 gave after the learned potential's quench.", "known_error": "It was 4% from the measured density (root mean square) in 45 oxide glasses and dense films.", "g_per_cm3": 7.71}, "thermal_conductivity": {"method": "Calculated by the harmonic theory of Allen and Feldman, in r²SCAN+rVV10 without spin, by our plane-wave PAW DFT code. That relaxed the cell's atoms again at its volume, to 0.003 eV/Å, and found its force constants by perturbation theory, at 500 eV and Γ. They were interpolated to 4×4×4 wavevectors, with the long-ranged forces of the Born charges. A mode's diffusivity sums its couplings to the others by the heat flux, and we gave that sum's delta function a Gaussian's standard deviation of 1.1 meV, which is four spacings of the lower half of the modes. The modes have Bose–Einstein statistics, and the structure is frozen at every temperature. Anharmonicity, the long free paths of sound waves, any electrons' heat and a film's interfaces are left out.", "known_error": "It usually reads low, and it failed its check on films. For about 55 bulk oxide glasses at room temperature, it gave a median 0.8 of the measured value, and 0.65 to 1.1 for eight in ten. About a quarter of those were measured as diffusivities, which we multiplied by our own heat capacities. For 19 oxide and nitride films the median was 0.8 too, but that range was 0.5 to 1.6, and it predicted the changes between one laboratory's films no better than assuming none. In–Zn and In–Ga–Zn oxides read 0.45 to 0.75, and no oxide of Hf or Zr could be checked. Other temperatures are nearly unchecked, and the cold values can be much lower still, as Si₃N₄'s was at 100 K.", "cautions": ["Some of these results are doubtful; see the notes after them."], "at_300_k_w_per_m_k": 0.835, "along_x_y_and_z_at_300_k_w_per_m_k": [0.765, 0.862, 0.878], "by_temperature_w_per_m_k": {"100 K": 0.415, "150 K": 0.57, "200 K": 0.688, "250 K": 0.774, "300 K": 0.835, "400 K": 0.911, "500 K": 0.953, "600 K": 0.978}, "notes_on_the_results": {"cautions": ["In this cell, the Bragg reflections are near or over our limit for a glass, so there may be some crystalline order."]}}, "dielectric_response": {"method": "Perturbation theory in r²SCAN+rVV10 by our DFT code, on a shifted 2×2×2 mesh, with the ions' part from the harmonic modes at Γ. One soft mode can dominate that part in a cell.", "known_error": "These weren't themselves checked against measurements. In 356 oxide cells both constants were a median 2% above those of a method in VASP, whose static constant erred by about 25% against measured oxides. That one was 1.6 to 1.8 times too high for five of nine films with much La or Zr, and only 0.4 to 0.6 of the four highest measured constants, those of Nb₂O₅, SrTa₂O₆, LaLuO₃ and a bismuth borate.", "electronic_dielectric_constant": 4.36, "static_dielectric_constant": 21.6, "mean_born_charges_e": {"Ba": 2.96, "Hf": 4.84, "O": -2.47, "Zr": 5.01}}, "notes_on_the_results": {"remarks": ["1 of the 6 melts showed Bragg peaks at first, and ended amorphous only when cooled again, faster."]}, "run_times": ["r²SCAN+rVV10 relaxation, perturbation theory with a field and Allen–Feldman sums in our DFT code (100 atoms): 754 s on 16 vCPUs (AMD EPYC)."]}